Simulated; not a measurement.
{"formula": "V2MoO8", "space_group": "Cmm2", "property": "surface energy and band edges", "of": {"face": "(1 5 0)", "termination": "half a plane of O, with O at 0.12 Å beneath it as cut"}, "method": {"name": "r²SCAN+rVV10 on a slab, with HSE06 for the band edges that are marked so", "program": "dft", "known_error": "In our tests on ten faces, ionisation energies were on average 0.4 eV off in HSE06 and 0.8 in r²SCAN, and up to 1.1 and 1.7 too low (MgO), and seven faces' affinities 0.3 and 0.4 eV off on average, and up to 0.9 and 1.2; the surface energy is untested."}, "notes": ["The cut leaves half of one plane on each side, and a face that ends in a whole plane can have very different values.", "The cut breaks 5.6 V–O (1.77 to 1.90 Å) and 3.7 Mo–O (1.86 to 1.90 Å) bonds per nm², for the two new faces together.", "The slab is bare and stoichiometric. A learned potential (PET-OMat) chose its cut and starting positions, from which r²SCAN+rVV10 relaxed it, with its middle held. A reconstruction may have been missed.", "The remaining notes are on the crystal's structure and ground state.", "A real form can lie above another if it is made at high pressure or temperature. DFT can also misrank two forms, as r²SCAN puts rutile above anatase, and hcp Co above bcc.", "The gap in r²SCAN+rVV10 is typically 20 to 30% too narrow, by our tests."], "caution": "Some of these results are doubtful; see the notes after them.", "structure": {"cell": {"a": 3.64, "b": 19.148, "c": 4.061}, "sites": [["V", "4e", 0, 0.1878, 0], ["Mo", "2a", 0, 0, 0.0236], ["O", "2a", 0, 0, 0.6059], ["O", "2b", 0, 0.5, 0.1215], ["O", "4e", 0, 0.0978, 0.0991], ["O", "4e", 0, 0.1869, 0.6099], ["O", "4e", 0, 0.291, 0.0839]], "relaxed_in": "r²SCAN+rVV10", "starting_structure": "a calculated one from the Materials Project", "slab": {"atoms": 154, "thickness_A": 18.5, "surface_cell": {"a": 8.12, "b": 13.21, "gamma": 90.0}}}, "values": {"surface_energy_J_per_m2": 0.51, "ionisation_energy_eV": 8.6, "electron_affinity_eV": 7.44, "ionisation_energy_hse06_eV": 9.4, "electron_affinity_hse06_eV": 7.28, "gap_at_face_eV": 1.16, "tensile_surface_stress_averaged_over_directions_N_per_m": -0.4, "outer_atoms_move_out_from_slab_middle_A": {"O": {"least": -0.24, "greatest": 0.21}}}, "ground_state": {"method": "r²SCAN+rVV10", "program": "dft", "energy_above_hull_meV_per_atom": 44, "magnetic_order": "none"}, "notes_on_the_results": {"notes": ["Relaxing forms new V–O bonds of 1.74 Å in place of severed ones.", "It moves O atoms by up to 1.7 Å, so the values are of a face that has rearranged, and may no longer end as it was cut.", "The remaining notes are on the crystal's structure and ground state.", "Another structure of this formula, one from the Materials Project in space group Cm, lies 17 meV per atom below the crystal."]}, "run_times": {"this_property": ["The learned potential PET-OMat, screening and relaxations of candidate slabs, 2 runs (at most 128 atoms): 6.8 min (1 face) and 8.4 min (14 faces) on 16 vCPUs.", "r²SCAN+rVV10 single point, 6 runs: from 28 s (11 atoms, 1,440 k-points) to 6.2 min (154 atoms, 6 k-points, cell with vacuum) on 16 vCPUs, summing to 21 min.", "r²SCAN+rVV10 single point, 2 runs: 15 s (11 atoms, 108 k-points) and 27 s (22 atoms, 60 k-points) on 4 vCPUs (AMD EPYC).", "r²SCAN+rVV10 relaxation in a fixed cell, 2 runs (4 k-points, cell with vacuum, 11 steps): 19 min (110 atoms) and 61 min (154 atoms) on 16 vCPUs (AMD EPYC).", "r²SCAN+rVV10 single point with band energies (154 atoms, 6 k-points, bands at 14 k-points, cell with vacuum): 45 min on 16 vCPUs (Intel Xeon).", "r²SCAN+rVV10 single point with band energies, 2 runs (11 atoms, bands at 1 k-point): 12 s (60 k-points) and 15 s (100 k-points) on 4 vCPUs (AMD EPYC).", "HSE06 single point with band energies (11 atoms, 100 k-points, bands at 4 k-points): 73 s on 16 vCPUs (AMD EPYC).", "HSE06 single point (110 atoms, 2 k-points, cell with vacuum): 90 min on 32 vCPUs (Intel Xeon).", "Together these used 91 vCPU-hours.", "These runs were for 2 cuts of its faces together."]}}